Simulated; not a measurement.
{"formula": "CaLaPdAu", "space_group": "F-43m", "property": "relaxed structure and formation energy", "method": {"name": "r²SCAN", "program": "dft", "known_error": "On alloys and other crystals with few anions or none in our tests, it missed measured formation enthalpies by 0.05 eV per atom and volumes by 1.5% on average. Its competing phases and elements may have used any of our builds. Put on one zero, their energies agreed within 0.13 meV per atom in nine of ten, but about one magnetic run in fifty ended in another state."}, "notes": ["A learned potential took the relaxation's first steps, and DFT finished it. No distortion of lower symmetry was looked for, except any that an order of spins or orbitals brings, so the crystal may be unstable against one.", "The values with spin–orbit coupling rest on a further run, with no atom moved. All the others leave it out.", "The hull is built from a list of measured and predicted phases of these elements, in the same method. Most of those were relaxed by a learned potential and then loosely by DFT, which in a few left the potential's cell as it was.", "In our tests the cohesive energies of 22 transition metals missed by 0.4 eV per atom on average, and a compound carries its elements' errors in proportion.", "The states at the Fermi level are averaged over about 0.1 eV."], "structure": {"cell": {"a": 7.292}, "sites": [["Ca", "4a", 0, 0, 0], ["La", "4b", 0.5, 0.5, 0.5], ["Pd", "4c", 0.25, 0.25, 0.25], ["Au", "4d", 0.75, 0.75, 0.75]], "relaxed_in": "r²SCAN", "before_relaxation": {"source": "a calculated one from the Alexandria database", "space_group": "F-43m", "cell": {"a": 7.334}, "sites": [["Ca", "4a", 0, 0, 0], ["La", "4b", 0.5, 0.5, 0.5], ["Pd", "4c", 0.25, 0.25, 0.25], ["Au", "4d", 0.75, 0.75, 0.75]]}}, "values": {"formation_energy_eV_per_atom": -0.799, "energy_above_hull_meV_per_atom": 50, "cohesive_energy_eV_per_atom": 4.18, "band_gap_eV": 0.0, "states_at_fermi_level_per_eV_per_atom": 0.61, "unenhanced_sommerfeld_coefficient_mJ_per_K2_per_mol_of_atoms": 1.44, "density_g_per_cm3": 8.26, "volume_Å3_per_atom": 24.23, "magnetic_order": "none", "formation_energy_with_spin_orbit_eV_per_atom": -0.802, "band_gap_with_spin_orbit_eV": 0.0, "states_at_fermi_level_with_spin_orbit_per_eV_per_atom": 0.58, "dimensions_of_bonding": 3, "is_polar": false, "nearest_neighbours_Å": {"Ca–Au": 3.16, "Ca–Pd": 3.16, "La–Pd": 3.16}, "neighbours": {"Ca": "4 Pd at 3.16 Å, 4 Au at 3.16 Å and 6 La at 3.65 Å", "La": "4 Pd at 3.16 Å, 4 Au at 3.16 Å and 6 Ca at 3.65 Å", "Pd": "4 La at 3.16 Å, 4 Ca at 3.16 Å and 6 Au at 3.65 Å", "Au": "4 Ca at 3.16 Å, 4 La at 3.16 Å and 6 Pd at 3.65 Å"}, "lowest_mixture_of_other_formulas": [{"formula": "LaPd", "space_group": "Cmcm", "share_of_atoms": 0.5, "formation_energy_eV_per_atom": -0.844, "structure_is_from": "the Materials Project"}, {"formula": "CaAu", "space_group": "P2_1/m", "share_of_atoms": 0.5, "formation_energy_eV_per_atom": -0.853, "structure_is_by_analogy": true}], "energy_above_that_mixture_meV_per_atom": 50}, "notes_on_the_results": {"notes": ["The formation energy is relative to fcc Ca, double hcp La, fcc Pd (ferromagnetic in r²SCAN, unlike the real metal; the moments lower that metal by about 10 meV per Pd atom) and fcc Au.", "Another structure of this formula, one from Alexandria in space group Amm2, lies 47 meV per atom below the crystal. That structure has a formation energy of −0.846 eV per atom and 25.5 Å³ per atom, and is listed with 4 atoms in its primitive cell. On its own mesh of k-points, that structure's gap is zero in r²SCAN.", "No lower state came from starting with parallel or opposed spins."]}, "run_times": {"relaxation_and_ground_state": ["The learned potential PET-MAD, first guess at the structure, which DFT may not use (4 atoms): 13 s on 4 vCPUs (AMD EPYC).", "r²SCAN single point, 9 runs: from 6 s (4 atoms, 5×5×5 k-mesh, spin-polarised) to 47 s (8 atoms, 216 k-points, spin-polarised, light settings) on 4 vCPUs (Intel Xeon), summing to 2.2 min.", "r²SCAN relaxation, 2 runs (4 atoms, 4 steps): 14 s (432 k-points) and 30 s (13×13×13 k-mesh) on 4 vCPUs (Intel Xeon).", "r²SCAN single point with band energies (4 atoms, 8×8×8 k-mesh, bands at 96 k-points): 13 s on 4 vCPUs (Intel Xeon).", "r²SCAN single point with density of states (4 atoms, 11×11×11 k-mesh): 23 s on 4 vCPUs (Intel Xeon).", "r²SCAN+SOC single point with density of states (4 atoms, 11×11×11 k-mesh): 13 s on 16 vCPUs (Intel Xeon).", "Together these used 19 vCPU-minutes."]}}